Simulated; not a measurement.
{"series": "The ions of MoF₅₋ₙClₙ, in the gas", "what_changes": "the number of F ligands that Cl replaces, n", "about": "These values are gathered from the members' own records, and the series may have further members that aren't given here. A pair of members is compared in the methods that have both. The methods disagree on it if two put it in opposite orders, each by more than any stated margin, and it's otherwise too close to tell if one is within that margin. Signs are counted likewise. A percentage is null where the mean size is within the margin. Agreement between methods doesn't show that they're right.", "quantities": [{"quantity": "the vertical ionisation energy, in eV", "methods_and_checks": ["Single points in PySCF, in a triple-zeta basis with diffuse functions (quadruple zeta for CCSD(T)), on ωB97X-D3(BJ) structures, with a shared spin–orbit shift and, unless the value is vertical, zero-point energy. A member may never have been made. The check that follows covers only the members that are marked as within it. On 24 measured vertical ionisation energies of transition metals' compounds (d⁰ and d¹⁰ halides and oxides, metallocenes and two carbonyls), ωB97M-V is off by a mean of 0.22 eV (2.3%), which passes the limit of 5% that was set beforehand, as do its trends."], "members": [{"member": "MoF5", "note": "CCSD(T) is unsure, since its triples move it by 0.86 eV for this value.", "ωB97M-V": 10.62, "PBE0-D3(BJ)": 10.45, "r²SCAN-D4": 9.87, "B2GP-PLYP-D3(BJ)": 10.19, "CCSD(T)": 10.38}, {"member": "MoF4Cl", "note": "CCSD(T) is unsure, since its triples move it by 0.79 eV for this value.", "ωB97M-V": 10.3, "PBE0-D3(BJ)": 10.09, "r²SCAN-D4": 9.58, "B2GP-PLYP-D3(BJ)": 9.81, "CCSD(T)": 10.02}, {"member": "MoF3Cl2", "note": "ωB97M-V is 0.36 eV from CCSD(T) for this value, so the main value is unsure. CCSD(T) is unsure, since its triples move it by 0.78 eV for this value.", "ωB97M-V": 10.17, "PBE0-D3(BJ)": 9.91, "r²SCAN-D4": 9.44, "B2GP-PLYP-D3(BJ)": 9.57, "CCSD(T)": 9.81}, {"member": "MoF2Cl3", "note": "ωB97M-V is 0.41 eV from CCSD(T) for this value, so the main value is unsure. CCSD(T) is unsure, since its triples move it by 0.76 eV for this value.", "ωB97M-V": 10.07, "PBE0-D3(BJ)": 9.76, "r²SCAN-D4": 9.33, "B2GP-PLYP-D3(BJ)": 9.38, "CCSD(T)": 9.66}, {"member": "MoFCl4", "note": "ωB97M-V is 0.41 eV from CCSD(T) for this value, so the main value is unsure. CCSD(T) is unsure, since its triples move it by 0.72 eV for this value.", "ωB97M-V": 9.82, "PBE0-D3(BJ)": 9.51, "r²SCAN-D4": 9.11, "B2GP-PLYP-D3(BJ)": 9.11, "CCSD(T)": 9.41}, {"member": "MoCl5", "note": "ωB97M-V is 0.39 eV from CCSD(T) for this value, so the main value is unsure. CCSD(T) is unsure, since its triples move it by 0.68 eV for this value.", "ωB97M-V": 9.56, "PBE0-D3(BJ)": 9.25, "r²SCAN-D4": 8.87, "B2GP-PLYP-D3(BJ)": 8.86, "CCSD(T)": 9.17}], "agreement": {"margin": 0.05, "all methods": {"on_each_member's_sign": {"agree": 6, "disagree": 0}, "on_each_pair's_order": {"agree": 15, "disagree": 0}}, "PBE0-D3(BJ) against ωB97M-V": {"on_each_member's_sign": {"agree": 6, "disagree": 0}, "on_each_pair's_order": {"agree": 15, "disagree": 0}, "mean_difference": -0.262, "mean_absolute_difference_as_percent_of_the_mean_size": 2.6, "mean_absolute_difference_in_changes_between_members_as_percent_of_their_mean_size": 15.4}, "r²SCAN-D4 against ωB97M-V": {"on_each_member's_sign": {"agree": 6, "disagree": 0}, "on_each_pair's_order": {"agree": 15, "disagree": 0}, "mean_difference": -0.723, "mean_absolute_difference_as_percent_of_the_mean_size": 7.2, "mean_absolute_difference_in_changes_between_members_as_percent_of_their_mean_size": 5.8}, "B2GP-PLYP-D3(BJ) against ωB97M-V": {"on_each_member's_sign": {"agree": 6, "disagree": 0}, "on_each_pair's_order": {"agree": 15, "disagree": 0}, "mean_difference": -0.603, "mean_absolute_difference_as_percent_of_the_mean_size": 6.0, "mean_absolute_difference_in_changes_between_members_as_percent_of_their_mean_size": 31.0}, "CCSD(T) against ωB97M-V": {"on_each_member's_sign": {"agree": 6, "disagree": 0}, "on_each_pair's_order": {"agree": 15, "disagree": 0}, "mean_difference": -0.348, "mean_absolute_difference_as_percent_of_the_mean_size": 3.5, "mean_absolute_difference_in_changes_between_members_as_percent_of_their_mean_size": 18.6}}}, {"quantity": "the adiabatic ionisation energy, in eV", "methods_and_checks": ["Single points in PySCF, in a triple-zeta basis with diffuse functions (quadruple zeta for CCSD(T)), on ωB97X-D3(BJ) structures, with a shared spin–orbit shift and, unless the value is vertical, zero-point energy. A member may never have been made. Each ion has the lowest form that any start reached. Other isomers weren't searched for, and may lie lower. The check that follows covers only the members that are marked as within it. On 23 measured adiabatic ionisation energies of transition metals' compounds (small oxides, carbonyls, Cp compounds and three monofluorides), ωB97M-V is off by a mean of 0.22 eV (2.9%), which passes the limit of 5% that was set beforehand, as do its trends."], "members": [{"member": "MoF5", "ωB97M-V": 10.23, "PBE0-D3(BJ)": 10.07, "r²SCAN-D4": 9.68, "B2GP-PLYP-D3(BJ)": 9.97, "CCSD(T)": 10.1}, {"member": "MoF4Cl", "ωB97M-V": 9.94, "PBE0-D3(BJ)": 9.76, "r²SCAN-D4": 9.38, "B2GP-PLYP-D3(BJ)": 9.62, "CCSD(T)": 9.77}, {"member": "MoF3Cl2", "ωB97M-V": 9.75, "PBE0-D3(BJ)": 9.55, "r²SCAN-D4": 9.21, "B2GP-PLYP-D3(BJ)": 9.36, "CCSD(T)": 9.55}, {"member": "MoF2Cl3", "ωB97M-V": 9.57, "PBE0-D3(BJ)": 9.35, "r²SCAN-D4": 9.04, "B2GP-PLYP-D3(BJ)": 9.12, "CCSD(T)": 9.34}, {"member": "MoFCl4", "ωB97M-V": 9.55, "PBE0-D3(BJ)": 9.3, "r²SCAN-D4": 9.0, "B2GP-PLYP-D3(BJ)": 9.02, "CCSD(T)": 9.27}, {"member": "MoCl5", "ωB97M-V": 9.47, "PBE0-D3(BJ)": 9.17, "r²SCAN-D4": 8.88, "B2GP-PLYP-D3(BJ)": 8.88, "CCSD(T)": 9.16}], "agreement": {"margin": 0.05, "all methods": {"on_each_member's_sign": {"agree": 6, "disagree": 0}, "on_each_pair's_order": {"agree": 14, "disagree": 0, "too_close_to_tell": 1}}, "PBE0-D3(BJ) against ωB97M-V": {"on_each_member's_sign": {"agree": 6, "disagree": 0}, "on_each_pair's_order": {"agree": 14, "disagree": 0, "too_close_to_tell": 1}, "mean_difference": -0.218, "mean_absolute_difference_as_percent_of_the_mean_size": 2.2, "mean_absolute_difference_in_changes_between_members_as_percent_of_their_mean_size": 18.1}, "r²SCAN-D4 against ωB97M-V": {"on_each_member's_sign": {"agree": 6, "disagree": 0}, "on_each_pair's_order": {"agree": 14, "disagree": 0, "too_close_to_tell": 1}, "mean_difference": -0.553, "mean_absolute_difference_as_percent_of_the_mean_size": 5.7, "mean_absolute_difference_in_changes_between_members_as_percent_of_their_mean_size": 7.0}, "B2GP-PLYP-D3(BJ) against ωB97M-V": {"on_each_member's_sign": {"agree": 6, "disagree": 0}, "on_each_pair's_order": {"agree": 14, "disagree": 0, "too_close_to_tell": 1}, "mean_difference": -0.423, "mean_absolute_difference_as_percent_of_the_mean_size": 4.3, "mean_absolute_difference_in_changes_between_members_as_percent_of_their_mean_size": 45.4}, "CCSD(T) against ωB97M-V": {"on_each_member's_sign": {"agree": 6, "disagree": 0}, "on_each_pair's_order": {"agree": 14, "disagree": 0, "too_close_to_tell": 1}, "mean_difference": -0.22, "mean_absolute_difference_as_percent_of_the_mean_size": 2.3, "mean_absolute_difference_in_changes_between_members_as_percent_of_their_mean_size": 24.5}}}, {"quantity": "the adiabatic electron affinity, in eV", "methods_and_checks": ["Single points in PySCF, in a triple-zeta basis with diffuse functions (quadruple zeta for CCSD(T)), on ωB97X-D3(BJ) structures, with a shared spin–orbit shift and, unless the value is vertical, zero-point energy. A member may never have been made. Each ion has the lowest form that any start reached. Other isomers weren't searched for, and may lie lower. The check that follows covers only the members that are marked as within it. On 36 measured adiabatic electron affinities of transition metals' compounds (mostly oxides and carbonyls, with only two halides), ωB97M-V is off by a mean of 0.20 eV (9.8%), which passes the limit of 12% that was set beforehand, as do its trends."], "members": [{"member": "MoF5", "ωB97M-V": 3.35, "PBE0-D3(BJ)": 3.17, "r²SCAN-D4": 2.88, "B2GP-PLYP-D3(BJ)": 3.25, "CCSD(T)": 3.36}, {"member": "MoF4Cl", "ωB97M-V": 3.7, "PBE0-D3(BJ)": 3.5, "r²SCAN-D4": 3.23, "B2GP-PLYP-D3(BJ)": 3.53, "CCSD(T)": 3.66}, {"member": "MoF3Cl2", "ωB97M-V": 3.79, "PBE0-D3(BJ)": 3.57, "r²SCAN-D4": 3.3, "B2GP-PLYP-D3(BJ)": 3.57, "CCSD(T)": 3.71}, {"member": "MoF2Cl3", "ωB97M-V": 4.13, "PBE0-D3(BJ)": 3.87, "r²SCAN-D4": 3.61, "B2GP-PLYP-D3(BJ)": 3.84, "CCSD(T)": 4.01}, {"member": "MoFCl4", "ωB97M-V": 4.24, "PBE0-D3(BJ)": 3.95, "r²SCAN-D4": 3.72, "B2GP-PLYP-D3(BJ)": 3.89, "CCSD(T)": 4.08}, {"member": "MoCl5", "ωB97M-V": 4.39, "PBE0-D3(BJ)": 4.1, "r²SCAN-D4": 3.89, "B2GP-PLYP-D3(BJ)": 3.98, "CCSD(T)": 4.2}], "agreement": {"margin": 0.05, "all methods": {"on_each_member's_sign": {"agree": 6, "disagree": 0}, "on_each_pair's_order": {"agree": 13, "disagree": 0, "too_close_to_tell": 2}}, "PBE0-D3(BJ) against ωB97M-V": {"on_each_member's_sign": {"agree": 6, "disagree": 0}, "on_each_pair's_order": {"agree": 15, "disagree": 0}, "mean_difference": -0.24, "mean_absolute_difference_as_percent_of_the_mean_size": 6.1, "mean_absolute_difference_in_changes_between_members_as_percent_of_their_mean_size": 12.0}, "r²SCAN-D4 against ωB97M-V": {"on_each_member's_sign": {"agree": 6, "disagree": 0}, "on_each_pair's_order": {"agree": 15, "disagree": 0}, "mean_difference": -0.495, "mean_absolute_difference_as_percent_of_the_mean_size": 12.6, "mean_absolute_difference_in_changes_between_members_as_percent_of_their_mean_size": 5.7}, "B2GP-PLYP-D3(BJ) against ωB97M-V": {"on_each_member's_sign": {"agree": 6, "disagree": 0}, "on_each_pair's_order": {"agree": 13, "disagree": 0, "too_close_to_tell": 2}, "mean_difference": -0.257, "mean_absolute_difference_as_percent_of_the_mean_size": 6.5, "mean_absolute_difference_in_changes_between_members_as_percent_of_their_mean_size": 30.2}, "CCSD(T) against ωB97M-V": {"on_each_member's_sign": {"agree": 6, "disagree": 0}, "on_each_pair's_order": {"agree": 14, "disagree": 0, "too_close_to_tell": 1}, "mean_difference": -0.0967, "mean_absolute_difference_as_percent_of_the_mean_size": 2.5, "mean_absolute_difference_in_changes_between_members_as_percent_of_their_mean_size": 19.6}}}, {"quantity": "the peak of the total cross section for ionisation by electrons, in Å²", "methods_and_checks": ["The binary-encounter-Bethe (BEB) model, on PySCF's Hartree–Fock orbitals with its threshold moved to DFT's ionisation energy, or on G₀W₀'s levels from ωB97X-D3(BJ). Both have core potentials beyond Ne. On 1 measured peak cross section of a transition metal's compound, BEB on Hartree–Fock's levels is off by 0.30 Å² (2.0%), but that is too few to judge."], "members": [{"member": "MoF5", "BEB on Hartree–Fock's levels": 7.88, "BEB on G₀W₀'s levels": 9.94}, {"member": "MoF4Cl", "BEB on Hartree–Fock's levels": 9.59, "BEB on G₀W₀'s levels": 11.8}, {"member": "MoF3Cl2", "BEB on Hartree–Fock's levels": 11.6, "BEB on G₀W₀'s levels": 14.0}, {"member": "MoF2Cl3", "BEB on Hartree–Fock's levels": 13.8, "BEB on G₀W₀'s levels": 16.5}, {"member": "MoFCl4", "BEB on Hartree–Fock's levels": 16.0, "BEB on G₀W₀'s levels": 19.0}, {"member": "MoCl5", "BEB on Hartree–Fock's levels": 18.4, "BEB on G₀W₀'s levels": 21.9}], "agreement": {"BEB on G₀W₀'s levels against BEB on Hartree–Fock's levels": {"on_each_member's_sign": {"agree": 6, "disagree": 0}, "on_each_pair's_order": {"agree": 15, "disagree": 0}, "mean_difference": 2.65, "mean_absolute_difference_as_percent_of_the_mean_size": 20.5, "mean_absolute_difference_in_changes_between_members_as_percent_of_their_mean_size": 13.3}}}, {"quantity": "the mean static electronic polarisability, in Å³", "methods_and_checks": ["ωB97M-V without its VV10 term, in PySCF, with all electrons in x2c-TZVPPall and diffuse functions. The polarisability is the electronic part alone, from the dipole in small static fields. The check that follows covers only the members that are marked as within it. On 16 measured polarisabilities (of hydrides, halides, three metallocenes and OsO4), ωB97M-V is off by a mean of 0.31 Å³ (3.6%), which passes the limit of 6% that was set beforehand, as do its trends."], "members": [{"member": "MoF5", "ωB97M-V": 6.38}, {"member": "MoF4Cl", "ωB97M-V": 8.5}, {"member": "MoF3Cl2", "ωB97M-V": 10.9}, {"member": "MoF2Cl3", "ωB97M-V": 13.6}, {"member": "MoFCl4", "ωB97M-V": 16.1}, {"member": "MoCl5", "ωB97M-V": 18.4}]}]}